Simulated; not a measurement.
{"formula": "Co3O4", "space_group": "Fd-3m", "property": "relaxed structure and ground state", "method": {"name": "optB88-vdW", "program": "VASP 6.6.1", "in_general": "The crystal is relaxed with density functional theory in VASP, a plane-wave PAW code, using optB88-vdW, a nonlocal van der Waals functional, with spin. DFT starts from a learned potential's guess (PET-MAD or PET-OMat) where that lies near the starting structure, and from the starting structure too where the guess goes far. A few collinear magnetic orders are tried wherever a moment survives, and the relaxation keeps the starting symmetry unless such an order lowers it. All this is at 0 K, for perfectly ordered crystals, without zero-point energy, spin–orbit coupling or a Hubbard U. VASP gives the energies, forces and stresses, and our own optimiser moves the atoms and the cell, with the stress corrected for the finite cutoff.", "caveats": ["This functional's exchange is a GGA's, which makes a magnetic insulator's gap far too narrow, or closes it. In our test rev-vdW-DF2 gave NiCl₂ 1.0 eV, where HSE06 gave 4.2."]}, "notes": ["This functional's exchange is a GGA's, which makes a magnetic insulator's gap far too narrow, or closes it. In our test rev-vdW-DF2 gave NiCl₂ 1.0 eV, where HSE06 gave 4.2."], "values": {"volume_Å3_per_atom": 9.44, "density_g_per_cm3": 6.05, "formation_energy_eV_per_atom": -1.281, "band_gap_eV": 0.4, "least_direct_gap_eV": 0.4, "magnetic_order": "antiferromagnetic", "net_spin_moment_μB_per_formula_unit": 0.0, "largest_atomic_spin_moment_μB": 2.13}, "structure": {"origin_choice": 2, "cell": {"a": 8.087}, "sites": [["Co", "8a", 0.125, 0.125, 0.125], ["Co", "16d", 0.5, 0.5, 0.5], ["O", "32e", 0.2627, 0.2627, 0.2627]], "relaxed_in": "optB88-vdW", "starting_structure": "a measured one from the Crystallography Open Database", "before_relaxation": {"space_group": "Fd-3m", "origin_choice": 2, "cell": {"a": 8.082}, "sites": [["Co", "8a", 0.125, 0.125, 0.125], ["Co", "16d", 0.5, 0.5, 0.5], ["O", "32e", 0.2627, 0.2627, 0.2627]]}}, "measured": ["Measured at 301 K: a = 8.082 Å (Physics and Chemistry of Minerals 17, 168, 1990; COD 9005887). The relaxed volume is 0.2% larger. In the measured cell, the relaxed fractional coordinates put every atom within 0.01 Å of its measured place."], "notes_on_the_results": {"notes": ["Relaxed Co₃O₄: space group Fd-3m, 14 atoms in the primitive cell, 9.44 Å³ per atom, 6.05 g/cm³", "Neighbours: Co1 has 4 O at 1.93 Å [CoO₄ tetrahedron]. Co2 has 6 O at 1.92 Å [CoO₆ octahedron, angles 84 to 96°]. O has 4 Co (3 at 1.92 and 1 at 1.93 Å). The shortest Co–Co distance is 2.86 Å.", "Formation energy: −1.281 eV per atom, from ferromagnetic hcp Co (space group P6_3/mmc) and O₂ molecules.", "Magnetism: antiferromagnetic, with no net moment. Spins are opposed in all of the Co1–Co1 pairs at 3.50 Å. The spins form alternating (100) layers, 2.0 Å apart. The moments within atomic spheres, whose radii are about 0.4 of each atom's shortest bond and so grow with it, are Co1 ±2.13, O ±0.05 μB.", "This is the lowest state found from 11 collinear starts. On the structure relaxed from parallel spins, rougher runs with fewer k-points give the states these energies in meV per magnetic atom, by the share of Co1–Co1 pairs that are opposed: this order (all at 3.50 Å), −32; 3/4 at 3.50 Å, −24; half at 3.50 Å, −15.7; parallel, 0. With the full k-points, and relaxed only where that promised a gain, this state lies 33 meV per magnetic atom below parallel spins. Relaxing this order promised next to no gain, so its structure is the one to which the parallel start relaxed. The list leaves out further states, from +1.0 up. The atoms that count as magnetic here are 1/3 of the Co.", "Band gap (optB88-vdW): 0.40 eV, direct, at X."]}, "run_times": {"this_calculation": ["VASP, optB88-vdW single point, 11 runs (14 atoms): from 39 s (4×4×4 k-mesh, light settings) to 18 min (5×5×5 k-mesh, spin-polarised, light settings) on 16 vCPUs, summing to 62 min.", "VASP, optB88-vdW single point, 3 runs (28 atoms, 32 k-points, spin-polarised, light settings): 2.9 to 3.6 min each on 32 vCPUs, summing to 10 min.", "The learned potential PET-OMat, finite-difference Hessian to precondition DFT's relaxation (14 atoms): 9 s on 4 vCPUs (AMD EPYC).", "VASP, optB88-vdW relaxation (14 atoms, 4×4×4 k-mesh, spin-polarised, 4 steps): 4.4 min on 16 vCPUs (AMD EPYC).", "VASP, optB88-vdW single point with band energies (14 atoms, 6×6×6 k-mesh, bands at 49 k-points, spin-polarised): 5.8 min on 16 vCPUs (AMD EPYC).", "Together these used 25 vCPU-hours."]}}